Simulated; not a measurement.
{"formula": "Pd4PtCu3", "space_group": "Immm", "property": "optical response and colour of a metal", "method": {"name": "r²SCAN", "program": "dft", "known_error": "In our tests on 21 metals, its reflectance near 633 nm missed the measured one by 4 percentage points in the median, but by 19 to 28 in copper, TiN and AuAl₂, and in an earlier test by 38 in VN."}, "notes": ["The spectrum is that of independent particles, without local fields or spin–orbit coupling. The free electrons' damping isn't calculated, but taken as 0.1 eV. The transitions between bands are smeared by 0.1 eV, and their lifetimes, which would smooth peaks and dips, are left out.", "A reflectance is a flat surface's at normal incidence, and the colour is that of its mirror reflection in daylight. They and ε are means over polarisations. The film is free-standing and has that mean ε, and the sunlight is AM1.5G. The sphere is far smaller than the wavelength, and a value for a range is a mean over photon energy.", "r²SCAN puts the filled d bands of Cu too high, so any transitions from them begin too low, in a true metal by some tenths of an eV.", "The lowest plasmon is taken as the first energy at which ε₁ rises through zero with an ε₂ under 2, or under 5 if that zero is sharp."], "structure": {"cell": {"a": 2.824, "b": 4.386, "c": 17.756}, "sites": [["Pd", "4i", 0, 0, 0.2652], ["Pd", "4j", 0.5, 0, 0.1304], ["Pt", "2a", 0, 0, 0], ["Cu", "2c", 0.5, 0.5, 0], ["Cu", "4j", 0.5, 0, 0.3877]], "relaxed_in": "r²SCAN", "starting_structure": "a calculated one from the Alexandria database"}, "values": {"unscreened_plasma_energy_of_free_electrons_eV": 4.3, "least_unscreened_plasma_energy_over_polarisations_eV": 3.29, "polarisation_of_plasmon_and_onset": "along a", "lowest_plasmon_eV": null, "interband_onset_eV": null, "reflectance_percent": {"450 nm": 58, "550 nm": 65, "633 nm": 69, "650 nm": 69}, "permittivity_at_633_nm": {"ε1": -13, "ε2": 18}, "interband_ε2": {"0.5 eV": 121, "0.75 eV": 91, "1 eV": 55, "1.25 eV": 36, "1.5 eV": 28, "2 eV": 18, "3 eV": 10, "5 eV": 5.0}, "plasmonic_quality_−ε1/ε2_at_633_nm": 0.71, "colour_CIELAB": {"L*": 85, "a*": 0, "b*": 6, "C*": 6}, "sunlight_absorbed_by_an_opaque_piece_percent": 29, "daylight_through_a_10_nm_film_percent": 25, "width_of_hyperbolic_range_eV": 0.0, "absorption_of_a_small_sphere_in_water_um2_per_um3": {"400 to 700 nm": 18, "700 to 1350 nm": 3.4}, "mean_interband_ε2_from_800_to_2500_nm": 62}, "ground_state": {"method": "r²SCAN", "program": "dft", "energy_above_hull_meV_per_atom": 51, "magnetic_order": "none"}, "notes_on_the_results": {"notes": ["The free electrons' plasma energy is 4.30 eV (5.2 along a, 4.2 along b and 3.3 along c). The plasmon is given for light polarised along a, where the crystal conducts best. That polarisation's ε₁ first rises through zero at 7.37 eV, but with an ε₂ of 2.8 that is too damped to count as a plasmon. With such a loss a zero counts only if its width is under a fifth of its energy, and this one's width is more than that energy. That polarisation has no plasmon up to 24 eV.", "For light polarised along a, the ε₂ of the transitions between bands is already over 1 at 0.3 eV, the lowest energy that is looked at, so no onset is given.", "At 633 nm, depending on the polarisation, it reflects 68% along a, 68% along b and 70% along c, a contrast of 3 points by the unrounded values.", "The absorption of a small sphere of it in water has no strong, clear peak between 0.5 and 5 eV, but rises to 90 μm² per μm³ by 5 eV. The sphere's plasmon needs ε₁ near −3.5 and a small ε₂.", "From 7.25 eV to 7.49 eV, ε₁ is negative for one polarisation and positive for another. But to count as hyperbolic it has to be larger in size than ε₂ in both, and no such range is 0.05 eV wide. Within that stretch it comes nearest at 7.33 eV, where ε is −0.03 + 2.8i along a, 0.14 + 2.5i along b and −0.16 + 2.8i along c.", "The remaining notes are on the crystal's structure and ground state.", "Another structure of this formula, one from Alexandria in space group Pmma, lies 28 meV per atom below the crystal."]}, "run_times": {"this_property": ["r²SCAN single point with independent-particle optics (8 atoms, 640 k-points, 320-point k-mesh for the optics, 136 bands, k·p interpolation between the k-points): 3.4 min on 4 vCPUs (Intel Xeon)."]}}